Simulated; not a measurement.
{"formula": "RbIO3", "space_group": "R3m", "property": "Bader charges", "method": {"name": "r²SCAN, with Bader's analysis of the density", "program": "our DFT code", "known_error": "In our tests on over 100 crystals, our DFT code's and VASP's mean charges of an element differed by 0.01 e in the median, and by about 0.3 e at most, in perchlorates, where our DFT code's match a calculation with all the electrons."}, "notes": ["A Bader charge is not an oxidation state: in a salt it's usually smaller, and in an alloy it also counts how the atoms share the space.", "Our own script averages the atoms' charges, and gives any maximum of the density on a bond between two like atoms of a non-metal or metalloid to those atoms.", "The values leave out spin–orbit coupling.", "The remaining notes are on the crystal's structure and ground state.", "The gap in r²SCAN is typically 20 to 30% too narrow, by our tests.", "With spin–orbit coupling a gap in r²SCAN is usually too narrow, so it needn't be nearer the real one than the gap without."], "values": {"mean_charges_e": {"Rb": 0.89, "I": 2.67, "O": -1.18}, "mean_basin_volumes_Å3": {"Rb": 26.0, "I": 15.9, "O": 17.3}}, "structure": {"cell": {"a": 6.404, "c": 7.915}, "sites": [["Rb", "3a", 0, 0, 0], ["I", "3a", 0, 0, 0.4878], ["O", "9b", 0.1445, 0.8555, 0.3796]], "relaxed_in": "r²SCAN", "starting_structure": "a calculated one from the Materials Project"}, "ground_state": {"method": "r²SCAN", "program": "our DFT code", "energy_above_hull_meV_per_atom": 0, "magnetic_order": "none"}, "run_times": {"this_property": ["Our DFT code, r²SCAN single point with Bader charges (5 atoms, 500 k-points): 6 s on 4 vCPUs (AMD EPYC)."]}}